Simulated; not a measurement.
{"formula": "YIr2Ga3", "space_group": "Cmcm", "property": "relaxed structure and formation energy", "method": {"name": "r²SCAN", "program": "our DFT code", "known_error": "On alloys and other crystals with few anions or none in our tests, it missed measured formation enthalpies by 0.05 eV per atom and volumes by 1.5% on average. Its competing phases and elements may have used any of our builds. Put on one zero, their energies agreed within 0.13 meV per atom in nine of ten, but about one magnetic run in fifty ended in another state."}, "notes": ["A learned potential took the relaxation's first steps, and DFT finished it. No distortion of lower symmetry was looked for, except any that an order of spins or orbitals brings, so the crystal may be unstable against one.", "The values with spin–orbit coupling rest on a further run, with no atom moved. All the others leave it out. In our tests on six compounds, our DFT code and VASP differed by 0.01 eV per atom on average in the coupling's effect on the formation energy.", "The hull is built from a list of measured and predicted phases of these elements, in the same method. Most of those were relaxed by a learned potential and then loosely by DFT, which in a few left the potential's cell as it was.", "In our tests the cohesive energies of 22 transition metals missed by 0.4 eV per atom on average, and a compound carries its elements' errors in proportion.", "The states at the Fermi level are averaged over about 0.1 eV.", "A label such as Ga1 counts that element's sites, in the structure's order.", "The formation energy is relative to hcp Y (ferromagnetic in r²SCAN, unlike the real metal; the moments lower that metal by about 40 meV per Y atom), fcc Ir and α-Ga.", "Our list of phases has no other structure of this formula, so none was compared."], "structure": {"cell": {"a": 9.236, "b": 7.939, "c": 5.659}, "sites": [["Y", "4c", 0, 0.1401, 0.25], ["Ir", "8e", 0.2748, 0, 0], ["Ga", "4c", 0, 0.517, 0.25], ["Ga", "8g", 0.1629, 0.7779, 0.25]], "relaxed_in": "r²SCAN", "before_relaxation": {"source": "a calculated one from the Alexandria database", "space_group": "Cmcm", "cell": {"a": 9.294, "b": 8.045, "c": 5.694}, "sites": [["Y", "4c", 0, 0.1365, 0.25], ["Ir", "8e", 0.2737, 0, 0], ["Ga", "4c", 0, 0.5089, 0.25], ["Ga", "8g", 0.1617, 0.7766, 0.25]]}}, "values": {"formation_energy_eV_per_atom": -0.721, "energy_above_hull_meV_per_atom": 62, "cohesive_energy_eV_per_atom": 5.2, "band_gap_eV": 0.0, "states_at_fermi_level_per_eV_per_atom": 0.33, "unenhanced_sommerfeld_coefficient_mJ_per_K2_per_mol_of_atoms": 0.79, "density_g_per_cm3": 10.93, "volume_Å3_per_atom": 17.29, "magnetic_order": "none", "formation_energy_with_spin_orbit_eV_per_atom": -0.703, "band_gap_with_spin_orbit_eV": 0.0, "states_at_fermi_level_with_spin_orbit_per_eV_per_atom": 0.34, "dimensions_of_bonding": 3, "is_polar": false, "nearest_neighbours_Å": {"Ir–Ga": 2.49, "Y–Ga": 2.99}, "neighbours": {"Y": "9 Ga at 2.99 to 3.30 Å, 4 Ir at 3.11 Å and 2 Y at 3.60 Å", "Ir": "6 Ga (2 at 2.49, 2 at 2.52 and 2 at 2.68 Å), 2 Ir at 2.83 Å and 2 Y at 3.11 Å", "Ga1": "4 Ir at 2.52 Å, 4 Ga (2 at 2.56 and 2 at 2.84 Å) and 1 Y at 2.99 Å", "Ga2": "4 Ir (2 at 2.49 and 2 at 2.68 Å), 4 Ga (1 at 2.56, 1 at 3.01 and 2 at 3.28 Å) and 4 Y (1 at 3.25, 2 at 3.27 and 1 at 3.30 Å)"}, "lowest_mixture_of_other_formulas": [{"formula": "Y2Ir3Ga5", "space_group": "Ibam", "share_of_atoms": 0.722, "formation_energy_eV_per_atom": -0.843, "structure_is_from": "Alexandria"}, {"formula": "Ir3Ga5", "space_group": "P-4n2", "share_of_atoms": 0.178, "formation_energy_eV_per_atom": -0.517, "structure_is_from": "the Materials Project"}, {"formula": "Y4Ir9Ga5", "space_group": "R-3m", "share_of_atoms": 0.1, "formation_energy_eV_per_atom": -0.817, "structure_is_from": "our own calculations"}], "energy_above_that_mixture_meV_per_atom": 62}, "notes_on_the_results": {"notes": ["No lower state came from starting with parallel spins."]}, "run_times": {"relaxation_and_ground_state": ["The learned potential PET-MAD, first guess at the structure, which DFT may not use (12 atoms): 16 s on 4 vCPUs (AMD EPYC).", "Our DFT code, r²SCAN single point, 5 runs (12 atoms): from 13 s (48 k-points, spin-polarised) to 34 s (420 k-points) on 4 vCPUs (Intel Xeon), summing to 2.0 min.", "Our DFT code, r²SCAN relaxation (12 atoms, 180 k-points, 5 steps): 9 s on 16 vCPUs (Intel Xeon).", "Our DFT code, r²SCAN single point with band energies (12 atoms, 240 k-points, bands at 197 k-points): 35 s on 16 vCPUs (Intel Xeon).", "Our DFT code, r²SCAN single point with density of states (12 atoms, 108 k-points, 864-point k-mesh for the density of states): 13 s on 16 vCPUs (Intel Xeon).", "Our DFT code, r²SCAN+SOC single point with density of states (12 atoms, 108 k-points, 864-point k-mesh for the density of states): 64 s on 16 vCPUs (Intel Xeon).", "Together these used 41 vCPU-minutes."]}}